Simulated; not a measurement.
{"formula": "AgSn4Se5", "space_group": "I4/m", "property": "Mössbauer parameters", "of": {"nucleus": "119Sn"}, "method": {"name": "r²SCAN+rVV10", "program": "dft", "known_error": "In our tests its isomer shifts missed 27 measured ones by 0.12 mm/s on average, and its splittings were typically a quarter off, and too large for tin(II)."}, "notes": ["The parameters are for atoms at rest. Velocities are for the γ ray of 23.87 keV. The splitting has the sign of eQVzz, for the excited level's tabulated quadrupole moment Q of −132 mb (Stone, IAEA, INDC(NDS)-0833, 2021).", "The isomer shift is against CaSnO₃ or SnO₂, from the density at the nucleus by a straight line that is fitted to the measured shifts of 27 sites. How well it ranks similar crystals hasn't been tested.", "Spin–orbit coupling is left out, which can move the gradients at and beside Sn. In our tests it moved some heavy elements' by next to nothing, and Bi's in Bi₂Se₃ by over half."], "structure": {"cell": {"a": 9.29, "c": 5.826}, "sites": [["Ag", "2a", 0, 0, 0], ["Sn", "8h", 0.2017, 0.4051, 0], ["Se", "2b", 0, 0, 0.5], ["Se", "8h", 0.0966, 0.7021, 0]], "relaxed_in": "r²SCAN+rVV10", "starting_structure": "a calculated one from the Alexandria database"}, "values": {"sites": {"Sn": {"isomer_shift_mm_per_s": 3.42, "quadrupole_splitting_mm_per_s": -0.1, "Vzz_1e21_V_per_m2": 1.2, "asymmetry": 0.07, "Vzz_axis": "at right angles to c (towards a neighbouring Se)"}}}, "ground_state": {"method": "r²SCAN+rVV10", "program": "dft", "energy_above_hull_meV_per_atom": 35, "magnetic_order": "none"}, "notes_on_the_results": {"notes": ["By Löwdin's projections, Sn's valence shell holds 1.81 s and 1.81 p electrons, of which the p orbital along the axis of Vzz holds 0.59 electrons, and the two across it 0.61 each on average. These counts move charge from anions to cations, so they compare only between sites with like neighbours, and to about 0.03 electron. In our tests an imbalance of under 0.2 electron followed the gradient poorly. In a few test crystals an s electron was worth about +3.6 mm/s of shift, and a p electron −0.4."]}, "run_times": {"this_property": ["r²SCAN+rVV10 single point with electric field gradients, 2 runs (10 atoms): 14 s (768 k-points) and 31 s (2,048 k-points) on 16 vCPUs (AMD EPYC).", "r²SCAN+rVV10 single point (10 atoms, 360 k-points): 13 s on 16 vCPUs (AMD EPYC).", "Together these used 15 vCPU-minutes."]}}